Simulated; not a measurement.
{"formula": "YCu5In7", "space_group": "Imm2", "property": "electric field gradients and quadrupole couplings", "method": {"name": "r²SCAN", "program": "dft", "known_error": "In our tests on 74 crystals, 83 quadrupole couplings of various elements lay typically 10% from the measured ones, and within 25% four times in five, though small ones can be far off."}, "notes": ["The gradients are for atoms at rest. Vzz is the tensor's principal value of largest size. A coupling is the size of eQVzz/h, for the isotope's tabulated quadrupole moment Q (Stone, IAEA, INDC(NDS)-0833, 2021). A site's number counts its element's sites in the structure's order.", "Spin–orbit coupling is left out, which can move the gradients at and beside In. In our tests it moved some heavy elements' by next to nothing, and Bi's in Bi₂Se₃ by over half."], "caution": "Some of these results are doubtful; see the notes after them.", "values": {"sites": {"Y": {"Vzz_1e21_V_per_m2": -0.64, "asymmetry": 0.95}, "Cu1": {"Vzz_1e21_V_per_m2": 2.14, "asymmetry": 0.38, "Vzz_axis": "along c", "isotope": "63Cu", "quadrupole_coupling_size_MHz": 11.4, "highest_NQR_line_MHz": 5.83}, "Cu2": {"Vzz_1e21_V_per_m2": 1.54, "asymmetry": 0.56, "Vzz_axis": "at 41° to its shortest bond (to In)", "isotope": "63Cu", "quadrupole_coupling_size_MHz": 8.18, "highest_NQR_line_MHz": 4.3}, "In1": {"Vzz_1e21_V_per_m2": 8.67, "asymmetry": 0.95, "isotope": "115In", "quadrupole_coupling_size_MHz": 162, "highest_NQR_line_MHz": 24.9}, "In2": {"Vzz_1e21_V_per_m2": 5.69, "asymmetry": 0.19, "isotope": "115In", "quadrupole_coupling_size_MHz": 106, "highest_NQR_line_MHz": 17.6}, "In3": {"Vzz_1e21_V_per_m2": 6.19, "asymmetry": 0.25, "isotope": "115In", "quadrupole_coupling_size_MHz": 116, "highest_NQR_line_MHz": 19.2}, "In4": {"Vzz_1e21_V_per_m2": 10.3, "asymmetry": 0.01, "isotope": "115In", "quadrupole_coupling_size_MHz": 192, "highest_NQR_line_MHz": 31.9}, "In5": {"Vzz_1e21_V_per_m2": 9.24, "asymmetry": 0.36, "isotope": "115In", "quadrupole_coupling_size_MHz": 173, "highest_NQR_line_MHz": 28.5}}}, "structure": {"cell": {"a": 5.573, "b": 9.336, "c": 9.296}, "sites": [["Y", "2a", 0, 0, 0], ["Cu", "2b", 0, 0.5, 0.2638], ["Cu", "8e", 0.2414, 0.2437, 0.7511], ["In", "2a", 0, 0, 0.3451], ["In", "2a", 0, 0, 0.6634], ["In", "2b", 0, 0.5, 0.7326], ["In", "4d", 0, 0.3082, 0.4868], ["In", "4d", 0, 0.3375, 0.0147]], "relaxed_in": "r²SCAN", "starting_structure": "a calculated one from the Materials Project"}, "ground_state": {"method": "r²SCAN", "program": "dft", "energy_above_hull_meV_per_atom": 60, "magnetic_order": "none"}, "notes_on_the_results": {"notes": ["By Löwdin's projections, Cu1's d orbitals hold 9.76 electrons, and dxy + dx²−y² − (dxz + dyz)/2 − dz² is +0.02, with z along the axis of Vzz; Cu2's d orbitals hold 9.76 electrons, and dxy + dx²−y² − (dxz + dyz)/2 − dz² is +0.01, with z along the axis of Vzz. These counts move charge from anions to cations, so they compare only between sites with like neighbours, and to about 0.03 electron. A positive imbalance makes Vzz more positive, but uneven p orbitals, which aren't counted, often outweigh it.", "At Y, In1, In2, In3, In4 and In5, a coarser mesh of k-points may change the gradient by up to a quarter, or by 0.04 × 10²¹ V/m² where it is small.", "Where the asymmetry is near 1, Vzz's sign and axis say little."]}, "run_times": {"this_property": ["r²SCAN single point with electric field gradients, 2 runs (13 atoms): 18 s (360 k-points) and 35 s (768 k-points) on 16 vCPUs (AMD EPYC).", "r²SCAN single point (13 atoms, 360 k-points): 36 s on 16 vCPUs (Intel Xeon).", "Together these used 24 vCPU-minutes."]}}